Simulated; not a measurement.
{"formula": "NaLi2SbBr6", "space_group": "R3", "property": "refractive index and optical absorption", "method": {"name": "r²SCAN with spin–orbit coupling, by independent particles, with the shift that would give HSE06's gap without the coupling, and without excitons, local fields or phonons", "program": "dft", "known_error": "In our tests it missed 15 measured gaps of compounds of Tl, Pb or Bi by 0.4 eV on average, mostly too low, and eight refractive indices were 4% too high."}, "notes": ["Each transition is smeared by 0.1 eV, which limits how well an onset is placed.", "The onsets share the error of HSE06's gap. In our tests on 31 oxides and halides of Zn, Cd, Ga, In, Ge, Sn or Sb, HSE06's gap was nearly always narrower than the measured one, by 0.55 eV on average.", "The remaining notes are on the crystal's structure and ground state.", "The gap of a halide in r²SCAN+rVV10 is typically 25 to 35% too narrow, by our tests.", "With spin–orbit coupling a gap in r²SCAN+rVV10 is usually too narrow, so it needn't be nearer the real one than the gap without."], "structure": {"cell": {"a": 6.999, "c": 19.071}, "sites": [["Na", "3a", 0, 0, 0], ["Li", "3a", 0, 0, 0.1895], ["Li", "3a", 0, 0, 0.7058], ["Sb", "3a", 0, 0, 0.5121], ["Br", "9b", 0.0271, 0.3424, 0.7711], ["Br", "9b", 0.0449, 0.7033, 0.2695]], "relaxed_in": "r²SCAN+rVV10", "starting_structure": "a calculated one from the Alexandria database"}, "values": {"refractive_index_at_long_wavelengths": 2.09, "electronic_permittivity": 4.35, "refractive_index_at_589_nm": 2.21, "refractive_index_at_589_nm_by_polarisation": {"across c": 2.22, "along c": 2.18}, "birefringence_at_long_wavelengths": 0.029, "birefringence_at_589_nm": 0.037, "abbe_number": 11, "onset_of_direct_absorption_at_1_per_μm_eV": 3.54, "onset_above_band_gap_eV": 0.02, "onset_of_direct_absorption_at_10_per_μm_eV": 3.59, "direct_absorption_at_589_nm_per_μm": 0, "efficiency_of_an_ideal_solar_cell_0.5_μm_thick_by_direct_absorption_percent": 1.1}, "ground_state": {"method": "r²SCAN+rVV10", "program": "dft", "energy_above_hull_meV_per_atom": 21, "magnetic_order": "none"}, "notes_on_the_results": {"notes": ["Every transition is moved up by 0.47 eV, which without the coupling would make the least direct gap 3.86 eV, as in HSE06. The coupling narrows r²SCAN's least direct gap by 0.33 eV, to 3.07 eV, which the shift makes 3.54 eV. It narrows r²SCAN's band gap by 0.23 eV, and the same change turns the 3.75 eV in HSE06 into 3.52 eV.", "Up to 11 eV, the mean ε₂, smoothed by 0.1 eV, has peaks of 4.8 at 3.8 eV, 6.5 at 4.3 eV, 6.0 at 5.6 eV and 5.2 at 9.2 eV.", "Without the coupling, by the same functional and shift, absorption would reach 1 per μm at 3.86 eV, which is 0.11 eV above its band gap of 3.75 eV; the index at 589 nm would be 2.19; the Abbe number would be 12.3; a film's efficiency would be 0.1%."]}, "run_times": {"this_property": ["r²SCAN single point, 2 runs (10 atoms): 8 s (50 k-points) and 16 s (162 k-points) on 4 vCPUs (Intel Xeon).", "r²SCAN single point with band energies, 3 runs (10 atoms, 50 k-points): from 16 s (bands at 33 k-points) to 18 s (bands at 41 k-points) on 4 vCPUs (Intel Xeon), summing to 51 s.", "HSE06 single point with band energies (10 atoms, 25 k-points, bands at 6 k-points): 37 s on 16 vCPUs (Intel Xeon).", "r²SCAN+SOC single point with band energies (10 atoms, 50 k-points, with a search for the band edges over many further k-points): 6 s on 16 vCPUs (AMD EPYC).", "r²SCAN+SOC single point with independent-particle optics (10 atoms, 98 k-points, 2,646-point k-mesh for the optics, 170 bands): 9.8 min on 16 vCPUs (Intel Xeon).", "r²SCAN single point with independent-particle optics (10 atoms, 98 k-points, 2,646-point k-mesh for the optics, 85 bands): 2.3 min on 16 vCPUs (Intel Xeon).", "r²SCAN single point with independent-particle optics (10 atoms, 4×4×4 k-mesh, 85 bands, k·p interpolation between the k-points): 46 s on 4 vCPUs (Intel Xeon).", "Together these used 3.6 vCPU-hours."]}}